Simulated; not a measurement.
{"formula": "Ca2Pt4P3", "space_group": "I-4m2", "property": "phonon-limited electrical resistivity", "method": {"name": "An attempt at harmonic phonons and their coupling to the electrons by linear response in r²SCAN, without spin–orbit coupling", "program": "dft", "known_error": "In our tests, several metals that have been made had an imaginary phonon in PBEsol, and of the 48 that didn't, three had one in r²SCAN."}, "structure": {"cell": {"a": 4.106, "c": 19.044}, "sites": [["Ca", "4e", 0, 0, 0.1292], ["Pt", "4e", 0, 0, 0.306], ["Pt", "4f", 0, 0.5, 0.5], ["P", "2c", 0, 0.5, 0.25], ["P", "4e", 0, 0, 0.4258]], "relaxed_in": "r²SCAN", "starting_structure": "a calculated one, made by putting other elements into a structure from the Materials Project or the Crystallography Open Database and relaxing it with the learned potential PET-OMat"}, "values": {"resistivity_300K_microohm_cm": null}, "ground_state": {"method": "r²SCAN", "program": "dft", "energy_above_hull_meV_per_atom": 12, "magnetic_order": "none"}, "notes_on_the_results": {"notes": ["No value is given. In r²SCAN it has an imaginary harmonic phonon, of 3.0i meV at q = (0.33, 0, 1) in the reciprocal axes of the cell that is given. The crystal may distort, or be held by its atoms' own motion, or the functional may be wrong. A mode this small can also come from too few k-points. In that phonon, Pt has 87% of the atoms' mean square displacement. That displacement is 100% in the plane of a and b. Of the mean square motion between Pt and its nearest neighbours (P), 2% is along the bonds and the rest across them. Spin–orbit coupling is left out, which may matter with Pt."]}, "run_times": {"this_property": ["r²SCAN single point, 2 runs (9 atoms): 8 s (64 k-points) and 26 s (576 k-points) on 4 vCPUs (Intel Xeon).", "r²SCAN relaxation (9 atoms, 243 k-points, 5 steps): 38 s on 4 vCPUs (Intel Xeon).", "r²SCAN DFPT electron–phonon coupling with its ground state, Boltzmann resistivity and Eliashberg equations, stopped early after an imaginary phonon (9 atoms, 243 k-points, 9-point q-mesh): 3.0 min on 60 vCPUs (Intel Xeon).", "Together these used 3.0 vCPU-hours."]}}